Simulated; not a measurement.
{"formula": "C18H20CdN6O8", "space_group": "P-1", "property": "electric field gradients and quadrupole couplings", "method": {"name": "r²SCAN+rVV10", "program": "dft", "known_error": "In our tests on 74 crystals, 83 quadrupole couplings of various elements lay typically 10% from the measured ones, and within 25% four times in five, though small ones can be far off."}, "notes": ["The gradients are for atoms at rest. Vzz is the tensor's principal value of largest size. A coupling is the size of eQVzz/h, for the isotope's tabulated quadrupole moment Q (Stone, IAEA, INDC(NDS)-0833, 2021). A site's number counts its element's sites in the structure's order.", "Our tests had no ²H, and no ¹⁴N in a molecule. Where water or a CH₃, NH₃ or NH₄ group turns, a measured coupling is an average, and can be far smaller.", "The remaining notes are on the crystal's structure and ground state.", "In a crystal of molecules, the gap in r²SCAN+rVV10 was typically 35 to 45% narrower than by G₀W₀ in our tests."], "caution": "Some of these results are doubtful; see the notes after them.", "structure": {"cell": {"a": 5.802, "b": 6.837, "c": 12.226, "alpha": 82.02, "beta": 88.47, "gamma": 77.01}, "sites": [["Cd", "1a", 0, 0, 0], ["C", "2i", 0.0063, 0.2233, 0.5306], ["C", "2i", 0.0338, 0.8525, 0.266], ["C", "2i", 0.0802, 0.3114, 0.3377], ["C", "2i", 0.1646, 0.2302, 0.4435], ["C", "2i", 0.162, 0.6149, 0.6813], ["C", "2i", 0.236, 0.7124, 0.4877], ["C", "2i", 0.2682, 0.5271, 0.793], ["C", "2i", 0.3164, 0.6303, 0.593], ["C", "2i", 0.3295, 0.0262, 0.7698], ["O", "2i", 0.1387, 0.5392, 0.8778], ["O", "2i", 0.2311, 0.1846, 0.0745], ["O", "2i", 0.3386, 0.7313, 0.0143], ["O", "2i", 0.4869, 0.4477, 0.7959], ["N", "2i", 0.0903, 0.1495, 0.6394], ["N", "2i", 0.1128, 0.0694, 0.8179], ["N", "2i", 0.3241, 0.073, 0.6618], ["H", "2i", 0.1138, 0.3035, 0.0947], ["H", "2i", 0.2045, 0.3199, 0.2703], ["H", "2i", 0.2219, 0.7924, 0.2602], ["H", "2i", 0.3562, 0.2342, 0.0319], ["H", "2i", 0.2861, 0.6342, 0.9734], ["H", "2i", 0.3513, 0.1696, 0.4586], ["H", "2i", 0.3613, 0.7296, 0.4218], ["H", "2i", 0.4007, 0.6558, 0.0885], ["H", "2i", 0.4916, 0.9596, 0.8155], ["H", "2i", 0.5034, 0.5788, 0.6094]], "relaxed_in": "r²SCAN+rVV10", "starting_structure": "a measured one from the Crystallography Open Database"}, "values": {"sites": {"Cd": {"Vzz_1e21_V_per_m2": -6.22, "asymmetry": 0.74}, "C1": {"Vzz_1e21_V_per_m2": -3.32, "asymmetry": 0.29}, "C2": {"Vzz_1e21_V_per_m2": -2.51, "asymmetry": 0.23}, "C3": {"Vzz_1e21_V_per_m2": 3.34, "asymmetry": 0.07}, "C4": {"Vzz_1e21_V_per_m2": 2.61, "asymmetry": 0.34}, "C5": {"Vzz_1e21_V_per_m2": 2.46, "asymmetry": 0.4}, "C6": {"Vzz_1e21_V_per_m2": 2.47, "asymmetry": 0.31}, "C7": {"Vzz_1e21_V_per_m2": 3.71, "asymmetry": 0.27}, "C8": {"Vzz_1e21_V_per_m2": 3.5, "asymmetry": 0.09}, "C9": {"Vzz_1e21_V_per_m2": -2.65, "asymmetry": 0.5}, "O1": {"Vzz_1e21_V_per_m2": -12.2, "asymmetry": 0.66, "isotope": "17O", "quadrupole_coupling_size_MHz": 7.55, "highest_NQR_line_MHz": 2.11}, "O2": {"Vzz_1e21_V_per_m2": -12.2, "asymmetry": 0.85, "isotope": "17O", "quadrupole_coupling_size_MHz": 7.57, "highest_NQR_line_MHz": 2.05}, "O3": {"Vzz_1e21_V_per_m2": -10.2, "asymmetry": 0.94, "isotope": "17O", "quadrupole_coupling_size_MHz": 6.32, "highest_NQR_line_MHz": 1.69}, "O4": {"Vzz_1e21_V_per_m2": -12.4, "asymmetry": 0.6, "isotope": "17O", "quadrupole_coupling_size_MHz": 7.67, "highest_NQR_line_MHz": 2.17}, "N1": {"Vzz_1e21_V_per_m2": -5.62, "asymmetry": 0.61, "Vzz_axis": "at 89° to its shortest bond (to C)", "isotope": "14N", "quadrupole_coupling_size_MHz": 2.78, "highest_NQR_line_MHz": 2.51}, "N2": {"Vzz_1e21_V_per_m2": -5.65, "asymmetry": 0.3, "Vzz_axis": "at 52° to its shortest bond (to C)", "isotope": "14N", "quadrupole_coupling_size_MHz": 2.79, "highest_NQR_line_MHz": 2.3}, "N3": {"Vzz_1e21_V_per_m2": -9.13, "asymmetry": 0.83, "Vzz_axis": "at 33° to its shortest bond (to C)", "isotope": "14N", "quadrupole_coupling_size_MHz": 4.51, "highest_NQR_line_MHz": 4.32}, "H1": {"Vzz_1e21_V_per_m2": 2.97, "asymmetry": 0.12, "isotope": "2H", "quadrupole_coupling_size_MHz": 0.205, "highest_NQR_line_MHz": 0.16}, "H2": {"Vzz_1e21_V_per_m2": 2.82, "asymmetry": 0.06, "isotope": "2H", "quadrupole_coupling_size_MHz": 0.195, "highest_NQR_line_MHz": 0.149}, "H3": {"Vzz_1e21_V_per_m2": 2.72, "asymmetry": 0.11, "isotope": "2H", "quadrupole_coupling_size_MHz": 0.188, "highest_NQR_line_MHz": 0.146}, "H4": {"Vzz_1e21_V_per_m2": 3.61, "asymmetry": 0.11, "isotope": "2H", "quadrupole_coupling_size_MHz": 0.25, "highest_NQR_line_MHz": 0.194}, "H5": {"Vzz_1e21_V_per_m2": 3.18, "asymmetry": 0.1, "isotope": "2H", "quadrupole_coupling_size_MHz": 0.22, "highest_NQR_line_MHz": 0.17}, "H6": {"Vzz_1e21_V_per_m2": 2.87, "asymmetry": 0.05, "isotope": "2H", "quadrupole_coupling_size_MHz": 0.198, "highest_NQR_line_MHz": 0.151}, "H7": {"Vzz_1e21_V_per_m2": 2.81, "asymmetry": 0.09, "isotope": "2H", "quadrupole_coupling_size_MHz": 0.194, "highest_NQR_line_MHz": 0.15}, "H8": {"Vzz_1e21_V_per_m2": 2.34, "asymmetry": 0.12, "isotope": "2H", "quadrupole_coupling_size_MHz": 0.162, "highest_NQR_line_MHz": 0.126}, "H9": {"Vzz_1e21_V_per_m2": 2.64, "asymmetry": 0.09, "isotope": "2H", "quadrupole_coupling_size_MHz": 0.183, "highest_NQR_line_MHz": 0.141}, "H10": {"Vzz_1e21_V_per_m2": 2.9, "asymmetry": 0.02, "isotope": "2H", "quadrupole_coupling_size_MHz": 0.201, "highest_NQR_line_MHz": 0.151}}}, "ground_state": {"method": "r²SCAN+rVV10", "program": "dft", "energy_above_hull_meV_per_atom": 181, "magnetic_order": "none"}, "notes_on_the_results": {"notes": ["By Löwdin's projections, N1's p orbital along the axis of Vzz holds 1.44 electrons, and the two across it 1.15 each on average; N2's p orbital along the axis of Vzz holds 1.56 electrons, and the two across it 1.21 each on average; N3's p orbital along the axis of Vzz holds 1.54 electrons, and the two across it 1.12 each on average. These counts move charge from anions to cations, so they compare only between sites with like neighbours, and to about 0.03 electron. In our tests such counts followed large changes of a gradient, but not always those of about 10%.", "Where the asymmetry is near 1, Vzz's sign and axis say little.", "The remaining notes are on the crystal's structure and ground state.", "Its volume ends 8% smaller than in the measured structure from which it began. The calculation leaves out thermal and zero-point expansion."]}, "run_times": {"this_property": ["r²SCAN+rVV10 single point with electric field gradients (53 atoms, 100 k-points): 33 s on 16 vCPUs (Intel Xeon).", "r²SCAN+rVV10 single point (53 atoms, 100 k-points): 47 s on 16 vCPUs (Intel Xeon).", "Together these used 21 vCPU-minutes."]}}